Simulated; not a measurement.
{"material": "amorphous Ta₄₁Si₂₈Hf₂₁Al₁₀ oxide", "family": "amorphous high-κ oxides", "design": {"base": "Ta", "second": "Al", "second_percent": 10, "third": "Si", "third_percent": 28, "fourth": "Hf", "fourth_percent": 21, "nitrogen": 0}, "nominal_atomic_percent": {"Al": 3.17, "Hf": 6.66, "O": 68.3, "Si": 8.87, "Ta": 13.0}, "method": "One cell of this glass, which learned potentials quenched from the melt and DFT then relaxed. One cell's values scatter about the glass's. Springs kept the hot anions from pairing. So fast a quench leaves more disorder than a real glass has, and the composition may really crystallise or unmix. VASP then calculated the cells in r²SCAN+rVV10 at one k-point, without spin. A cell counts as relaxed if no force is over 0.15 eV/Å. A learned potential proposes how the ions follow a strain or a field, and directions in which it slides are pinned. That can leave one cell's modulus a fifth too high. The moduli are Voigt's averages, an upper bound. Neighbours are counted within 1.32 times the cation's usual distance to its three nearest anions, and their means are over the cations. The mean bond length averages each kind of bond's median. The formation energy is from the elements' crystals and molecules, whose runs had their own cutoff and k-meshes, with no correction. The electrons' responses are plain r²SCAN's. The spectrum is of independent electrons on a finer mesh, with the empty bands raised by HSE06's shift. Tauc's line is fitted where α is 30,000 to 200,000 per cm, and no gap is given where it ends well below the cells' lowest transitions. The index is at 633 nm, from ε∞ in a finite field, with that spectrum's dispersion.", "check_against_measurements": {"summary": "Against measurements on dense films and bulk glasses of oxides and oxynitrides, this method's mean error, and its root-mean-square error in a change, were: density 1% low and 5% (45 cases); Young's modulus 18% low and 21% (29 cases); index 1% high and 3% (34 cases); dielectric constant κ 3% low and 37% (76 cases); Tauc gap 13% low and 23% (31 cases, and 1 with no value). Over amorphous materials of all sorts, they were 1% high and 2% for 50 bond lengths, and 1% high and 13% for 53 coordination numbers. No formation energy or thermal conductivity was compared.", "properties": {"density": {"bar": "met", "least_change_taken_as_resolved": "12%"}, "Young's modulus": {"bar": "missed, with an error in a change of 21% (23% among films), against a bar of 11% and 64% for predicting no change", "least_change_taken_as_resolved": "26%"}, "refractive index": {"bar": "missed, with an error in a change of 4.1% among films, against a bar of 3.5% and 19% for predicting no change", "least_change_taken_as_resolved": "7%"}, "dielectric constant κ": {"bar": "missed, with an error in a change of 37% (45% among films), against a bar of 15% and 90% for predicting no change", "least_change_taken_as_resolved": "57%"}, "Tauc gap": {"bar": "missed, with an error in a change of 23%, against a bar of 9% and 39% for predicting no change", "least_change_taken_as_resolved": "26%"}, "mean bond length": {"bar": "missed, with an error in a change of 2.7% among films, against a bar of 2% and 22% for predicting no change", "least_change_taken_as_resolved": "4%"}, "mean coordination number": {"bar": "missed, with an error in a change of 13% (15% among films), against a bar of 10% and 69% for predicting no change", "least_change_taken_as_resolved": "17%"}}}, "atoms_in_the_cell": {"Al": 3, "Hf": 7, "O": 69, "Si": 9, "Ta": 13}, "density_g_per_cm3": 5.991, "youngs_modulus_gpa": 79.413, "mean_coordination": 5.031, "mean_bond_length_angstrom": 1.897, "formation_energy_ev_per_atom": -3.142, "static_dielectric_constant": 10.954, "refractive_index": 1.867, "tauc_gap_ev": 5.209, "bulk_modulus_gpa": 66.038, "shear_modulus_gpa": 30.553, "electronic_dielectric_constant": 3.382, "hse06_gap_between_levels_at_gamma_ev": 4.821, "failures": [], "structure_from_the_learned_potential": {"cubic_cell_side_angstrom": 11.325, "positions_angstrom": {"Al": [[7.24, 1.048, 0.656], [4.652, 9.109, 5.046], [1.407, 6.202, 9.891]], "Hf": [[6.46, 6.642, 5.77], [4.441, 3.635, 6.157], [3.896, 0.253, 1.382], [5.788, 0.635, 5.502], [0.301, 4.078, 1.307], [5.369, 9.697, 8.397], [7.567, 3.778, 7.06]], "O": [[10.832, 0.043, 2.802], [4.458, 7.156, 0.143], [3.042, 8.941, 4.539], [5.369, 9.428, 10.376], [9.939, 4.324, 4.146], [1.378, 4.093, 2.938], [0.513, 8.893, 5.234], [2.826, 1.079, 2.859], [1.413, 8.702, 2.685], [7.86, 3.783, 2.723], [4.496, 10.914, 4.123], [1.666, 7.483, 11.094], [7.441, 10.096, 8.002], [6.219, 5.014, 10.999], [7.525, 2.654, 0.046], [10.017, 10.794, 5.207], [6.146, 8.436, 4.339], [8.381, 9.553, 2.92], [8.925, 8.793, 9.343], [5.333, 2.741, 9.989], [0.064, 1.187, 6.901], [7.431, 11.148, 4.813], [9.239, 2.805, 6.864], [4.252, 8.069, 8.278], [0.961, 4.472, 10.594], [4.115, 3.851, 4.038], [1.93, 2.153, 9.329], [6.307, 4.546, 5.061], [4.454, 0.167, 8.634], [2.977, 5.074, 5.87], [7.481, 3.885, 8.98], [8.326, 5.517, 6.337], [5.175, 10.172, 6.397], [3.747, 2.931, 7.821], [1.865, 0.015, 5.1], [6.967, 7.72, 7.427], [0.169, 6.914, 8.841], [6.204, 2.336, 6.605], [1.671, 6.682, 4.202], [10.801, 2.872, 8.957], [7.324, 0.016, 10.526], [3.43, 9.564, 0.868], [7.959, 6.892, 4.303], [3.467, 5.797, 2.285], [8.456, 7.22, 1.569], [6.072, 1.924, 3.858], [0.376, 9.762, 7.613], [9.496, 8.305, 6.865], [10.767, 8.354, 1.023], [1.978, 7.452, 6.908], [0.904, 10.796, 0.657], [3.416, 1.217, 11.152], [5.9, 8.799, 1.556], [5.293, 5.316, 7.193], [3.868, 1.634, 5.422], [10.349, 7.009, 3.375], [9.982, 11.04, 10.951], [10.278, 2.763, 2.039], [9.371, 0.706, 8.43], [2.787, 5.771, 8.922], [10.985, 6.323, 6.065], [5.11, 3.765, 1.663], [10.628, 5.705, 1.171], [4.593, 7.366, 5.799], [0.306, 2.256, 0.124], [8.702, 0.654, 1.666], [9.007, 1.83, 4.114], [6.185, 6.181, 2.459], [5.764, 0.595, 1.417]], "Si": [[10.04, 7.106, 1.773], [3.194, 0.598, 4.35], [9.231, 3.146, 3.26], [8.254, 8.611, 7.825], [1.661, 8.293, 4.252], [6.684, 3.579, 10.363], [10.225, 1.923, 7.758], [0.728, 2.916, 9.966], [4.786, 8.724, 0.346]], "Ta": [[5.109, 5.629, 1.108], [8.734, 10.711, 9.591], [3.862, 1.79, 9.328], [6.035, 3.626, 3.325], [0.156, 7.805, 7.226], [3.606, 6.538, 7.403], [0.34, 10.808, 6.048], [1.25, 8.94, 0.892], [7.196, 8.105, 2.751], [8.925, 11.25, 3.706], [9.61, 6.023, 4.878], [2.665, 5.13, 3.828], [10.677, 0.694, 1.11]]}}, "structure_relaxed_by_dft": {"cubic_cell_side_angstrom": 11.178, "positions_angstrom": {"Al": [[7.148, 1.032, 0.569], [4.643, 8.699, 5.182], [1.368, 6.148, 9.902]], "Hf": [[6.411, 6.444, 5.721], [4.457, 3.517, 6.146], [3.822, 0.379, 1.52], [5.531, 0.647, 5.166], [0.869, 4.071, 1.466], [5.42, 9.619, 8.274], [7.508, 3.624, 6.89]], "O": [[10.693, 11.178, 2.768], [4.331, 7.084, 0.269], [3.112, 9.091, 4.648], [5.413, 9.232, 10.225], [9.746, 4.308, 4.225], [1.218, 4.074, 3.492], [0.593, 8.773, 5.197], [2.437, 1.513, 2.66], [1.501, 9.016, 2.695], [7.824, 3.765, 2.637], [4.134, 0.04, 3.718], [1.665, 7.578, 10.892], [7.476, 9.941, 7.776], [5.661, 4.684, 10.589], [7.488, 2.674, 0.07], [9.727, 10.626, 5.191], [6.089, 8.165, 4.338], [8.311, 9.26, 2.908], [8.997, 8.633, 9.078], [5.492, 2.157, 9.806], [0.143, 1.178, 6.882], [7.114, 11.022, 4.407], [9.254, 2.828, 6.692], [4.351, 7.979, 8.183], [0.877, 4.492, 10.414], [4.022, 4.418, 4.056], [1.881, 2.191, 9.125], [6.296, 4.411, 5.133], [4.144, 11.15, 8.489], [2.704, 4.8, 6.301], [7.362, 3.745, 8.802], [8.259, 5.452, 6.399], [5.13, 10.047, 6.212], [3.924, 2.953, 7.896], [1.591, 0.167, 4.841], [6.882, 7.613, 7.32], [0.174, 6.775, 8.752], [6.089, 2.156, 6.468], [2.028, 6.84, 3.866], [10.573, 2.786, 8.973], [7.302, 11.103, 10.347], [3.464, 9.563, 0.87], [7.813, 6.532, 4.174], [2.725, 4.892, 1.195], [8.448, 6.903, 1.581], [5.815, 2.186, 3.831], [0.227, 9.606, 7.541], [9.396, 7.912, 6.564], [10.686, 8.27, 1.143], [2.102, 7.378, 6.958], [0.962, 10.812, 0.577], [3.343, 1.332, 11.088], [5.9, 8.631, 1.56], [5.27, 5.213, 7.22], [3.527, 1.872, 5.295], [10.262, 6.997, 3.493], [9.967, 11.157, 10.706], [10.338, 2.756, 2.103], [9.161, 0.719, 8.188], [2.876, 5.735, 9.115], [0.025, 6.102, 5.927], [4.976, 3.503, 1.636], [10.863, 5.616, 1.39], [4.439, 7.004, 5.707], [0.541, 2.313, 0.231], [8.598, 0.644, 1.612], [8.874, 1.788, 4.042], [5.724, 5.867, 2.33], [5.708, 0.561, 1.379]], "Si": [[10.052, 6.943, 1.868], [2.812, 0.963, 4.132], [9.198, 3.128, 3.229], [8.243, 8.434, 7.613], [1.79, 8.425, 4.159], [6.54, 3.355, 10.141], [10.124, 1.923, 7.678], [0.718, 2.945, 9.879], [4.769, 8.639, 0.376]], "Ta": [[4.579, 5.278, 0.858], [8.754, 10.556, 9.413], [3.759, 1.631, 9.247], [6.0, 3.866, 3.162], [0.272, 7.656, 7.145], [3.673, 6.375, 7.569], [0.224, 10.682, 5.957], [1.258, 8.986, 0.869], [7.148, 7.808, 2.705], [8.767, 11.076, 3.544], [9.559, 5.995, 4.991], [2.362, 5.124, 4.468], [10.61, 0.843, 1.137]]}}, "run_times": ["melt and quench on the learned potential PET-MAD-S 1.6 (with VASP's single points, to correct its pressure), 6 runs (98 to 104 atoms): 6,604 to 12,057 s each on 4 vCPUs (AMD EPYC).", "r²SCAN+rVV10 relaxation in VASP, 6 runs (98 to 104 atoms): 623 to 3,307 s each on 16 vCPUs (AMD EPYC).", "r²SCAN response to a field in VASP, 4 runs (98 to 101 atoms): 1,884 to 3,400 s each on 16 vCPUs (AMD EPYC).", "r²SCAN+rVV10 force constants in VASP, 4 runs (98 to 101 atoms): 447 to 1,230 s each on 16 vCPUs (AMD EPYC, Intel Xeon).", "r²SCAN+rVV10 elastic constants in VASP, 6 runs (98 to 104 atoms): 882 to 2,018 s each on 16 vCPUs (AMD EPYC).", "HSE06 levels in VASP, 4 runs (98 to 101 atoms): 191 to 257 s each on 16 vCPUs (AMD EPYC, Intel Xeon).", "r²SCAN optical spectrum in VASP, 4 runs (98 to 101 atoms): 577 to 1,059 s each on 16 vCPUs (AMD EPYC)."]}